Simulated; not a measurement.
{"formula": "Sr3WO6", "space_group": "R-3", "property": "point defect", "of": {"defect": "N on O's site", "site": ["O", "18f", 0.0256, 0.1707, 0.9013]}, "method": {"name": "HSE06 supercell at one k-point, with the atoms held where r²SCAN left them after a search in PBEsol, and corrected for its size", "program": "VASP 6.6.1, with our DFT code for the band gap and the permittivities, and pydefect 0.10.1 for the correction"}, "notes": ["Only the nearest neighbours are listed, so longer bonds may be left out.", "The remaining notes are on the crystal's structure and ground state.", "In a wide-gap oxide of Ti, V, Nb, Ta, Mo or W, the gap in r²SCAN is typically 0 to 15% below the measured edge of absorption, by our tests."], "caution": "Some of these results are doubtful; see the notes after them.", "values": {"host_band_gap_eV": 4.73, "stable_charges": [3, 2, -1], "further_charges_may_be_stable": true, "transition_levels": [{"charges": "+3/+2", "above_valence_band_eV": 0.29, "below_conduction_band_eV": 4.44}, {"charges": "+2/-1", "above_valence_band_eV": 1.81, "below_conduction_band_eV": 2.92}]}, "structure": {"cell": {"a": 9.828, "c": 11.479}, "sites": [["Sr", "18f", 0.0403, 0.2696, 0.2061], ["W", "3a", 0, 0, 0], ["W", "3b", 0, 0, 0.5], ["O", "18f", 0.0256, 0.1707, 0.9013], ["O", "18f", 0.0259, 0.1764, 0.4071]], "relaxed_in": "r²SCAN", "starting_structure": "a calculated one from the Alexandria database"}, "ground_state": {"method": "r²SCAN", "program": "our DFT code", "energy_above_hull_meV_per_atom": 22, "magnetic_order": "none"}, "notes_on_the_results": {"notes": ["Charges from +3 to −1 were calculated, in a supercell of 60 atoms whose images lie 9.8 Å apart. There, at one mean-value k-point, away from Γ, VASP relaxed 20 defect structures with PBEsol, and then, with r²SCAN, the best at each charge that the defect held. A relaxation stops, often at its first step in the second functional, once it is predicted to gain under 4 meV more in the first or 8 meV in the second, and that gain is counted. One that runs out of steps may have up to 50 meV left. The size correction (after Kumagai and Oba) uses a static permittivity of 11.9 to 13.5 by axis. Of two sites it is on the one that is lowest at a charge of −1, by 0.02 eV in PBEsol. Its other charges were started only there, and on another site its levels may differ.", "VASP then ran HSE06 on five of the defect's structures and on the perfect cell, with the atoms held. Those are the states that were stable in r²SCAN or might become so, and the hybrid hasn't tested any other charge. The valence-band top is the perfect cell's highest level, moved by r²SCAN's step from its k-point to the true top, and the gap of 4.7 eV is HSE06's by our DFT code. These values leave out spin–orbit coupling, which narrows the ground state's gap by 0.06 eV.", "As the Fermi level rises through the gap, the defect's charge goes from +3 to +2, then −1. (+3/+2) lies 0.29 eV above the valence-band top and 4.44 eV below the conduction-band bottom. (+2/−1) lies 1.81 eV above the valence-band top and 2.92 eV below the conduction-band bottom. It takes more than one electron at once, but there the charge +1 lies 0.02 eV higher and 0 lies 0.03 eV higher, so near that a negative U isn't shown.", "Counting from the valence-band top, the study from r²SCAN's energies, in the same gap, has (+3/+2) at 0.07 eV; (+2/0) at 1.69 eV; (0/−1) at 1.83 eV.", "At a charge of −1, it has 1 W at 1.81 Å and 3 Sr at 2.48 to 2.52 Å, where O had 1 W at 1.93 Å and 3 Sr at 2.49 Å. At a charge of +2, with one unpaired electron and 61% of the atoms' spin on one N, it has 1 O at 1.37 Å and 1 W at 2.06 Å, where O had 1 W at 1.93 Å and 3 Sr at 2.49 Å (of which 3 Sr are now 2.75 to 3.94 Å away), and lies 1.3 Å off the site. At a charge of +3, it has 2 O at 1.45 to 1.49 Å and 1 W at 2.00 Å, where O had 1 W at 1.93 Å and 3 Sr at 2.49 Å (of which 3 Sr are now 2.87 to 3.45 Å away), and lies 1.2 Å off the site.", "At a charge of −1, HSE06 leaves a force of 0.8 eV/Å, net of any in the perfect cell, on an atom, so that state might gain up to some tenths of an eV by relaxing.", "That near the valence-band top, and at so high a charge, (+3/+2) may not lie in the gap at all, given the error of the correction for the cell's size.", "In the study in r²SCAN, the last hole at a charge of +3 is bound hardly more deeply, if at all, than one that traps itself in the perfect crystal, which gains 0.86 eV with its self-interaction avoided. So it may belong or pass to the host, and that charge may not be stable. In such a compound of W, HSE06's gap may be too wide as well as too narrow, and the levels' depths err with it.", "The remaining notes are on the crystal's structure and ground state.", "The crystal lies 22 meV per atom above another structure of this formula, one from the Materials Project in space group P1."], "on_the_method": {"known_error": "Only two deep acceptors' levels were checked, which were 0.06 and 0.13 eV deeper than measured."}}, "run_times": {"this_property": ["Our DFT code, r²SCAN single point (20 atoms, 32 k-points): 9 s on 4 vCPUs (Intel Xeon).", "Our DFT code, HSE06 single point with band energies (20 atoms, 3×3×3 k-mesh, bands at 1 k-point): 35 s on 16 vCPUs (AMD EPYC).", "Our DFT code, r²SCAN single point with band energies (20 atoms, 54 k-points, bands at 4 k-points): 16 s on 4 vCPUs (Intel Xeon).", "Our DFT code, r²SCAN DFPT Γ-point phonons, permittivity and Born charges with their ground state (20 atoms, 32 k-points, further k-points of its own for the field's response): 34 s on 16 vCPUs (AMD EPYC).", "pydefect, finite-size charge corrections, 25 runs: 2 to 3 s each on 4 vCPUs, summing to 51 s.", "Its runs, timed or not, include those on the perfect crystal, and the semilocal search for the defect's structures."]}}